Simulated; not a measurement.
{"formula": "Bi3InTe6", "space_group": "R3m", "property": "relaxed structure and formation energy", "method": {"name": "r²SCAN+rVV10", "program": "dft", "known_error": "On layered crystals in our tests, it missed measured formation enthalpies by 0.08 eV per atom and volumes by 1.9% on average. Its competing phases and elements may have used any of our builds. Put on one zero, their energies agreed within 0.13 meV per atom in nine of ten, but about one magnetic run in fifty ended in another state."}, "notes": ["A learned potential took the relaxation's first steps, and DFT finished it. No distortion of lower symmetry was looked for, except any that an order of spins or orbitals brings, so the crystal may be unstable against one.", "The hull is built from a list of measured and predicted phases of these elements, in the same method. Most of those were relaxed by a learned potential and then loosely by DFT, which in a few left the potential's cell as it was.", "Without spin–orbit coupling, which lowers free atoms of Tl, Pb, Bi and Po, the cohesive energy is too high.", "A label such as Bi1 counts that element's sites, in the structure's order.", "The formation energy is relative to rhombohedral Bi, fcc In and trigonal Te.", "Our list of phases has no other structure of this formula, so none was compared.", "Without spin–orbit coupling, the gap in r²SCAN+rVV10 of a compound of Pb, Bi or Po can be far wider than the real one, as it is in PbTe and Bi₂Te₃.", "With spin–orbit coupling a gap in r²SCAN+rVV10 is usually too narrow, so it needn't be nearer the real one than the gap without."], "caution": "Some of these results are doubtful; see the notes after them.", "values": {"formation_energy_eV_per_atom": -0.295, "energy_above_hull_meV_per_atom": 11, "cohesive_energy_eV_per_atom": 2.83, "band_gap_eV": 0.27, "gap_is_direct": false, "least_direct_gap_eV": 0.8, "density_g_per_cm3": 7.35, "volume_Å3_per_atom": 34.04, "magnetic_order": "none", "formation_energy_with_spin_orbit_eV_per_atom": -0.236, "band_gap_with_spin_orbit_eV": 0.0, "states_at_fermi_level_with_spin_orbit_per_eV_per_atom": null, "dimensions_of_bonding": 2, "is_polar": true, "nearest_neighbours_Å": {"In–Te": 2.9, "Bi–Te": 3.05}, "neighbours": {"Bi1, Bi2 and Bi3": "6 Te at 3.05 to 3.26 Å [BiTe₆ octahedron, angles 84 to 92°]", "In": "6 Te (3 at 2.90 and 3 at 3.16 Å) [InTe₆ octahedron, angles 87 to 97°]", "Te1, Te3 and Te4": "3 Bi at 3.05 to 3.06 Å", "Te2": "3 In at 3.16 Å and 3 Bi at 3.26 Å", "Te5": "6 Bi (3 at 3.24 and 3 at 3.26 Å)", "Te6": "3 In at 2.90 Å"}, "lowest_mixture_of_other_formulas": [{"formula": "Bi2Te3", "space_group": "R-3m", "share_of_atoms": 0.75, "formation_energy_eV_per_atom": -0.268, "structure_is_from": "the Materials Project"}, {"formula": "In2Te3", "space_group": "Cc", "share_of_atoms": 0.25, "formation_energy_eV_per_atom": -0.42, "structure_is_from": "our own calculations"}], "energy_above_that_mixture_meV_per_atom": 11}, "structure": {"cell": {"a": 4.355, "c": 62.169}, "sites": [["Bi", "3a", 0, 0, 0], ["Bi", "3a", 0, 0, 0.1032], ["Bi", "3a", 0, 0, 0.5028], ["In", "3a", 0, 0, 0.6027], ["Te", "3a", 0, 0, 0.1972], ["Te", "3a", 0, 0, 0.3001], ["Te", "3a", 0, 0, 0.4086], ["Te", "3a", 0, 0, 0.6944], ["Te", "3a", 0, 0, 0.8028], ["Te", "3a", 0, 0, 0.9127]], "relaxed_in": "r²SCAN+rVV10", "before_relaxation": {"source": "a calculated one, made by putting other elements into a structure from the Materials Project or the Crystallography Open Database and relaxing it with the learned potential PET-OMat", "space_group": "R3m", "cell": {"a": 4.432, "c": 63.191}, "sites": [["Bi", "3a", 0, 0, 0], ["Bi", "3a", 0, 0, 0.1025], ["Bi", "3a", 0, 0, 0.5005], ["In", "3a", 0, 0, 0.6031], ["Te", "3a", 0, 0, 0.1944], ["Te", "3a", 0, 0, 0.3007], ["Te", "3a", 0, 0, 0.4085], ["Te", "3a", 0, 0, 0.6936], ["Te", "3a", 0, 0, 0.8014], ["Te", "3a", 0, 0, 0.9135]]}}, "notes_on_the_results": {"notes": ["The values with spin–orbit coupling rest on a further run, with no atom moved. All the others leave it out. In our tests on four compounds of Pb, formation energies lay 0.12 eV per atom below measured enthalpies on average without the coupling, and 0.03 below with it. Its states at the Fermi level have no value with spin–orbit coupling, since the mesh of k-points doesn't resolve so few.", "With a gap as narrow as this crystal's, r²SCAN+rVV10 can put the wrong valley lowest, as it does in Ge.", "Through its 6 Te, Bi1 shares edges with 6 Bi and 3 In, and corners with 3 In. Through their 6 Te, Bi2 and Bi3 each share edges with 9 Bi, and corners with 3 Bi (Bi–Te–Bi 180°). Through its 6 Te, In shares edges with 3 Bi and 6 In, and corners with 3 Bi.", "The strongest bonds, judged by their lengths, form layers, and the shortest contact between those is Te–Te at 3.88 Å.", "No moments survive from a start with parallel spins.", "The band gap is indirect, from the zone-boundary point k = (0, 0, 1.5) to the zone-boundary point k = (0.5, 0, 0.5). The least direct gap lies at the zone-boundary point k = (0, 0, 1.5). Here k is in the reciprocal axes of the conventional cell.", "With spin–orbit coupling any gap is at most 0.02 eV."]}, "run_times": {"relaxation_and_ground_state": ["r²SCAN+rVV10 single point, 2 runs (10 atoms, 49 k-points): 13 s and 19 s (spin-polarised) on 4 vCPUs (AMD EPYC).", "r²SCAN+rVV10 relaxation, 2 runs (10 atoms): 10 s (169 k-points, 4 steps) and 12 s (64 k-points, 6 steps) on 16 vCPUs (AMD EPYC).", "r²SCAN+rVV10 single point with band energies (10 atoms, 100 k-points, bands at 59 k-points): 11 s on 16 vCPUs (AMD EPYC).", "r²SCAN+rVV10 single point with band energies (10 atoms, 100 k-points, bands at 26 k-points): 29 s on 4 vCPUs (AMD EPYC).", "r²SCAN+rVV10+SOC single point with band energies, 2 runs (10 atoms, 49 k-points): 14 s (bands at 10 k-points) and 46 s (with a search for the band edges over many further k-points) on 16 vCPUs (AMD EPYC).", "r²SCAN+rVV10+SOC single point with density of states (10 atoms, 64 k-points, 512-point k-mesh for the density of states): 12 min on 4 vCPUs (Intel Xeon 6975P-C).", "Together these used 75 vCPU-minutes."]}}